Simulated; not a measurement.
{"formula": "ScHf5", "space_group": "P-62m", "property": "plasma frequency and Fermi velocity", "method": {"name": "r²SCAN", "program": "The DFT code and BoltzTraP2 26.3.1", "known_error": "In our tests on 28 metals, its plasma frequencies missed the measured ones by 13% in the median and were mostly too high, most of all in the magnets Fe and FeSn, at 1.7 and 2.6 times the measured."}, "notes": ["BoltzTraP2 interpolated the bands from 784 irreducible k-points. The sums over the Fermi surface are at 300 K, without spin–orbit coupling. The plasma frequency is Drude's, unscreened. All electrons are taken to have one mean free path λ, which isn't calculated. Correlations that make electrons heavier are left out."], "structure": {"cell": {"a": 5.568, "c": 5.035}, "sites": [["Sc", "1a", 0, 0, 0], ["Hf", "2c", "1/3", "2/3", 0], ["Hf", "3g", 0.339, 0, 0.5]], "relaxed_in": "r²SCAN", "starting_structure": "a calculated one from the Materials Project"}, "values": {"plasma_frequency_eV": 3.39, "rms_fermi_velocity_1e5_m_per_s": 4.06, "resistivity_times_mean_free_path_1e-16_ohm_m2": 18.5, "lowest_plasma_frequency_eV": 3.08, "highest_plasma_frequency_eV": 3.53, "resistivity_times_mean_free_path_along_best_axis_1e-16_ohm_m2": 18.1, "resistivity_times_mean_free_path_along_worst_axis_1e-16_ohm_m2": 19.5}, "ground_state": {"method": "r²SCAN", "program": "dft", "energy_above_hull_meV_per_atom": 0, "magnetic_order": "none"}, "notes_on_the_results": {"notes": ["The plasma frequency is 3.53 eV in the ab plane and 3.08 along c, with a root mean square of 3.39. On their own k-mesh, these sums have 0.60 states per eV and atom at the Fermi level.", "The resistivity times λ is 18.1 × 10⁻¹⁶ Ω m² in the ab plane and 19.5 along c, with a harmonic mean of 18.5."]}, "run_times": {"this_property": ["r²SCAN single point with band energies, 2 runs (6 atoms, 392 k-points): 24 s (bands at 60 k-points) and 30 s (bands at 133 k-points) on 4 vCPUs (AMD EPYC).", "r²SCAN single point with band energies, 5 runs (6 atoms, 392 k-points): from 14 s to 23 s (both of those: bands at 320 k-points) on 16 vCPUs (AMD EPYC), summing to 95 s.", "BoltzTraP2, band interpolation and Boltzmann transport, 4 runs (6 atoms): from 3 s (7 bands, 60 irreducible k-points) to 7 s (8 bands, 784 irreducible k-points) on 4 vCPUs (AMD EPYC), summing to 17 s.", "Together these used 30 vCPU-minutes."]}}